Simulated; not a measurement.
{"material": "rutile TiO₂ with 2 Al for Ti and 1 O vacancy in 16 formula units, in the lowest arrangement found, as a (110) film at −1% biaxial strain", "wanted": "its permittivity, soft modes and gap, as a capacitor's dielectric", "series": ["rutile TiO₂ with 2 Al for Ti and 1 O vacancy in 16 formula units, in the lowest arrangement found, as a (110) film under biaxial strain: the strain changes", "rutile TiO₂ with 2 Al for Ti and 1 O vacancy in 16 formula units, in the lowest arrangement found, as a (hkl) film at −1% biaxial strain: the film's plane changes", "rutile TiO₂ with n times 2 Al for Ti and 1 O vacancy, in the lowest arrangement found, as a (110) film at −1% biaxial strain: the share changes"], "method": "Plane-wave PAW DFT in VASP 6.6.1 (a patched build, r10), at 0 K and without spin, in a neutral periodic cell, Ti₁₄Al₂O₃₁. It has a cutoff of 600 eV, mostly the GW potentials, a correction for Pulay stress, and 8 k-points, moved a quarter of a step off Γ. The learned potential PET-MAD relaxed all 44 distinct arrangements of the added and missing atoms, and the film keeps the stress-free cell's. It then searched for distortions from 33 shaken starts, and PBEsol relaxed its lowest minimum. The arrangements had two searches, of which the second and longer favoured symmetric ones, and replaced the first only if PBEsol put it 3 meV per formula unit lower. Each functional relaxed the atoms and the lattice itself, and went on downhill wherever a vibration at Γ was unstable, alone or with a strain, whose stiffness was taken from the learned potential. So only distortions with this cell's period were tried. The film is a bulk cell with no surfaces, which can stretch and shear out of its plane. Its strain is counted from the stress-free cell's lattice in the same functional, with the shear that its dopants' order gives it, and is positive in tension. Force constants are by central differences: along all 138 directions in PBEsol, and along the soft and polar ones (16 in r²SCAN+rVV10 and 18 in the LDA) in the others, with PBEsol's between the rest. Optical permittivities and Born charges are by perturbation theory, which VASP doesn't have for meta-GGAs. So each permittivity that is labelled r²SCAN+rVV10 has that functional's structure and forces, but PBEsol's optical part and Born charges on that structure. For fields of 1 MV/cm, the atoms are relaxed at fixed strain under the field's forces on their zero-field Born charges, with the symmetry that the field leaves. Gaps are on a finer mesh through Γ. A hybrid's is for the r²SCAN+rVV10 structure, as PBEsol's gap there plus the hybrid's change from it on a coarse mesh. The dielectric-dependent hybrid is PBE0 with its share of exact exchange set to 1 over PBEsol's mean optical permittivity there.", "definitions": "Permittivities are relative and at fixed strain, for one domain with classical ions at 0 K, and have no part from moving walls, hopping defects or carriers. a, b and c are the conventional axes of the ideal rutile structure, as this cell deforms them. Where it shears them, values along a, b and c are along the three perpendicular directions that lie nearest to them. A mean is a third of the trace. A numerical range is for every force constant being 0.1 eV/Å² stiffer or softer, and a permittivity is given as over a value where a direction that carries a dipole is too flat to resolve. The permittivity between two fields is the change in electric displacement over the change in field, each applied to the relaxed cell. An axis's soft mode is the lowest transverse vibration that gives at least a tenth of the ions' permittivity along it, or else the one that gives most. Where several give about a tenth, a slight change in the forces can change which that is. Even with no strain, a film's plane can split equal vibrations, and so their share. A negative frequency is an imaginary one. A polar distortion is one that allows a polarisation which the ions on their ideal sites wouldn't, and may be only a dopant's off-centring. Shifts are from the nearest ideal sites, less the anions' mean shift. Their polarisation has no part from the electrons, and includes that of the atoms that move around a dopant or vacancy, which isn't ferroelectricity. Space groups hold within 0.012 Å, and coordinations are Hoppe's effective ones. A cell's framework is the bonds of the cations on Ti's sites, up to 1.3 times each one's mean length. The cell counts as its phase while it keeps most of the ideal framework's bonds, gains few others, and keeps roughly its shape, so it may be tilted, distorted, or rebuilt around a dopant.", "known_errors": ["Against measurements, where the first method is judged by marks that were set beforehand. In these checks alone, a cell with any polar distortion counts as having a 1/ε of 0, since none of the measured crystals is ferroelectric.", "1/ε of rutile, anatase, SnO₂ and GeO₂ at room temperature, in r²SCAN+rVV10, PBEsol and the LDA: 7 values are off by a mean 27%, 31% and 21%, or with signs −23%, −31% and −19% (mark 20%). That misses.", "1/ε of rutile, titanates and BaZrO₃ under 50 K, in r²SCAN+rVV10, PBEsol and the LDA: 6 values are off by a mean 32%, 49% and 31%, or with signs −27%, −49% and −2.7% (mark 20%). That misses.", "1/ε between undoped oxides or their axes, in r²SCAN+rVV10, PBEsol and the LDA: 20 changes are off by 23%, 24% and 26% of their mean size (mark 50%); the sign is right in 20, 20 and 20 of 20 (mark 80%). That passes. Scored again afterwards, with each polar cell's own permittivity: 20 changes are off by 24%, 26% and 26% of their mean size; the sign is right in 20, 19 and 20 of 20.", "That misses. Scored again afterwards, with each polar cell's own permittivity: 7 changes are off by 62%, 72% and 63% of their mean size; the sign is right in 8, 6 and 7 of 10.", "Anatase's soft mode under strain, with no measurement on strained rutile, in r²SCAN+rVV10, PBEsol and the LDA: 3 changes are off by 113%, 121% and 62% of their mean size (mark 50%); the sign is right in 3, 3 and 3 of 3 (mark 100%). That misses.", "SrTiO₃'s permittivity between ±1 MV/cm at room temperature, from a fit that is probably extrapolated, and which of two directions in rutile a field lowers more, in r²SCAN+rVV10, PBEsol and the LDA: 1 value is off by 39%, 54% and 17%, or with signs 39%, 54% and 17% (mark 30%); the sign is right in 1, 1 and 1 of 1 (mark 100%). That misses.", "Undoped oxides' soft modes at room temperature, in r²SCAN+rVV10, PBEsol and the LDA: 11 values are off by a mean 17%, 27% and 15%, or with signs −14%, −27% and −9% (mark 15%). That misses.", "Lattice constants from rutile to RuO₂, IrO₂ and SnO₂, in r²SCAN+rVV10, PBEsol and the LDA: 6 changes are off by 10%, 17% and 16% of their mean size (mark 20%); the sign is right in 6, 6 and 6 of 6 (mark 100%). That passes.", "Undoped oxides' lattice constants at room temperature, in r²SCAN+rVV10, PBEsol and the LDA: 12 values are off by a mean 0.2%, 0.3% and 1.2%, or with signs −0.2%, −0.3% and −1.2% (mark 0.5%). That passes.", "Undoped oxides' optical permittivity, which for the first method is PBEsol's on its structure, in r²SCAN+rVV10, PBEsol and the LDA: 7 values are off by a mean 15%, 16% and 15%, or with signs 15%, 16% and 15% (mark 10%). That misses.", "Undoped oxides' gaps, mostly optical ones, in HSE06, the dielectric-dependent hybrid, r²SCAN+rVV10, PBEsol and the LDA: 18 values are off by a mean 8%, 6%, 29%, 42% and 40%, or with signs −2.6%, 3.0%, −29%, −42% and −40% (mark 10%); 11 changes are off by 38%, 20%, 38%, 48% and 43% of their mean size (mark 50%); the sign is right in 10, 11, 10, 9 and 10 of 11 (mark 80%). That passes.", "Undoped rutile TiO₂ is much too soft here. Its permittivity in r²SCAN+rVV10 is about 270 along a and 440 along c, against a measured 90 and 167 at room temperature, and 115 and 251 at 4 K (Samara and Peercy). So it probably turns polar too readily with strain or dopants. In PBEsol even the stress-free crystal distorts, by its vibration at (½, ½, ¼), which the real one doesn't.", "A ferroelectric cell's permittivity is that of one frozen domain. So a dopant or strain that makes it more polar can lower it here, and yet raise it at room temperature, by bringing the Curie point nearer. No such permittivity has a check against measurements.", "A finer k-mesh moved a soft mode's force constant by up to 0.1 eV/Å² in rutile, anatase and SrTiO₃, which is about 3% of a permittivity of 100, and 30% of one of 1,000. Equivalent axes can differ by as much. Four cases were repeated whole on finer meshes, which moved their gaps by under 1%.", "In the first 63 repeats in Quantum ESPRESSO, with other potentials, PBEsol's 1/ε differed by a median 3%. Soft crystals differed more: KTaO₃'s permittivity was about 330 here and 2,500 there, and BaO's 109 and 75.", "A doped cell is one arrangement, and not an average over them. So the arrangement, and the cell's shape, can decide the sign of a change, and of a trend with the share.", "The learned potential slightly favours polar forms. Of the first 135 cells that were searched again from another seed, two ended lower, by 1 and 4 meV per formula unit. "], "doubts": ["Some of these results are doubtful; see the notes after them."], "static_permittivity_along_a_b_c": {"r²SCAN+rVV10": [74.2, 74.2, 192], "PBEsol": [64.5, 64.5, 365], "LDA": [87.3, 87.3, 208]}, "principal_static_permittivities": {"r²SCAN+rVV10": [43.7, 192], "PBEsol": [48.5, 365], "LDA": [42.9, 208]}, "optical_permittivity_along_a_b_c": {"PBEsol on the r²SCAN+rVV10 structure": [6.15, 6.15, 7.56], "PBEsol": [6.08, 6.08, 7.53], "LDA": [6.22, 6.22, 7.62]}, "normal to the film": {"static_permittivity's_numerical_range": {"r²SCAN+rVV10": [98.3, 112], "PBEsol": [76.9, 84.8], "LDA": [121, 146]}, "permittivity_between_fields_of_±1_MV_per_cm": {"r²SCAN+rVV10": 131, "PBEsol": 163, "LDA": 116}, "polarisation_gained_in_each_field_uC_per_cm2": {"r²SCAN+rVV10": [17.09, 5.97], "PBEsol": [23.64, 5.03], "LDA": [13.08, 7.22]}, "energy_stored_in_each_field_J_per_cm3": {"r²SCAN+rVV10": [7.64, 2.62], "PBEsol": [7.6, 2.28], "LDA": [5.82, 3.12]}}, "soft_mode_along_a_b_c_per_cm": {"r²SCAN+rVV10": [83, 83, 71], "PBEsol": [91, 91, 50], "LDA": [72, 72, 67]}, "its_share_of_the_ions'_permittivity": {"r²SCAN+rVV10": [0.47, 0.47, 0.5], "PBEsol": [0.33, 0.33, 0.69], "LDA": [0.54, 0.54, 0.55]}, "the_cell's_lowest_and_highest_optical_vibration_per_cm": {"PBEsol": [50, 892]}, "gap_eV": {"r²SCAN+rVV10": 2.35, "PBEsol": 2.0, "LDA": 1.93, "HSE06": 3.54, "dielectric-dependent hybrid": 3.36}, "dielectric-dependent_hybrid's_share_of_exact_exchange": 0.151, "space_group": {"r²SCAN+rVV10": "Fmm2, whose arrangement is itself polar", "PBEsol": "Fmm2, whose arrangement is itself polar", "LDA": "Fmm2, whose arrangement is itself polar"}, "a_b_c_A": {"r²SCAN+rVV10": [4.561, 4.561, 2.911], "PBEsol": [4.575, 4.575, 2.904], "LDA": [4.528, 4.528, 2.883]}, "angles_deg": {"r²SCAN+rVV10": [90.0, 90.0, 88.0], "PBEsol": [90.0, 90.0, 87.9], "LDA": [90.0, 90.0, 88.0]}, "volume_per_formula_unit_A3": {"r²SCAN+rVV10": 30.26, "PBEsol": 30.36, "LDA": 29.54}, "mean_polar_shift_of_Ti_along_a_b_c_A": {"r²SCAN+rVV10": [0.023, 0.023, 0.0], "PBEsol": [0.016, 0.016, 0.0], "LDA": [0.028, 0.028, 0.0]}, "polarisation_of_the_ions'_shifts_by_formal_charges_uC_per_cm2": {"PBEsol": 3.0}, "as_a_film": {"normal_along_a_b_c": [0.71, 0.71, 0.0], "mean_stress_in_the_plane_GPa": {"r²SCAN+rVV10": -5.6, "PBEsol": -5.0, "LDA": -5.8}, "energy_over_the_stress-free_cell_meV_per_formula_unit": {"r²SCAN+rVV10": 10.5, "PBEsol": 9.4, "LDA": 10.5}}, "what_explains_them_in_r²SCAN+rVV10": {"by_element": {"Al": {"mean_bond_A": 1.889, "shortest_bond_A": 1.856, "coordination": 6.0, "largest_shift_A": 0.07, "mean_PBEsol_born_charge_along_a_b_c_e": [3.9, 3.9, 3.45]}, "Ti": {"mean_bond_A": 1.925, "shortest_bond_A": 1.745, "coordination": 5.6, "largest_shift_A": 0.4, "mean_PBEsol_born_charge_along_a_b_c_e": [5.45, 5.45, 7.06]}, "O": {"largest_shift_A": 0.18, "mean_PBEsol_born_charge_along_a_b_c_e": [-2.71, -2.71, -3.41]}}, "framework's_bonds": {"ideal": 93, "lost": 0, "new": 0}, "cations_on_the_sites_beside_each_anion_vacancy": ["Ti Ti Ti"], "valence_edge": {"over_the_mean_potential_at_the_oxygen_cores_eV": 122.76, "elements'_shares": {"O": 0.98}}, "conduction_edge": {"over_the_mean_potential_at_the_oxygen_cores_eV": 125.1, "elements'_shares": {"Ti": 0.94, "O": 0.06}}}, "changes": {"from": "rutile TiO₂ with 2 Al for Ti and 1 O vacancy in 16 formula units, in the lowest arrangement found, as a (110) film at 0% biaxial strain", "1000 over the static permittivity normal to the film": {"r²SCAN+rVV10": 1.7, "PBEsol": 6.1, "LDA": -2.2, "methods_agree_on_the_sign": "no"}, "1000 over the mean static permittivity": {"r²SCAN+rVV10": 6.1, "PBEsol": 0.3, "LDA": 2.9, "methods_agree_on_the_sign": "too close to tell"}, "the permittivity between fields of ±1 MV/cm normal to the film": {"r²SCAN+rVV10": 29.0, "PBEsol": 37.0, "LDA": 27.9, "methods_agree_on_the_sign": "yes"}, "the gap, in eV": {"r²SCAN+rVV10": 0.04, "PBEsol": -0.01, "LDA": 0.0, "HSE06": 0.03, "dielectric-dependent hybrid": 0.06, "methods_agree_on_the_sign": "too close to tell"}}, "r²SCAN+rVV10_structure": {"cell_A": [[4.641, 4.641, 5.823], [4.641, 4.641, -5.823], [-4.48, 4.48, -5.823]], "fractional_positions": {"Al": "0.1240 0.3669 0.0000; 0.3669 0.1240 0.0000", "Ti": "0.0114 0.0114 0.0000; 0.1191 0.8716 0.4972; 0.9982 0.4878 0.5104; 0.3687 0.6220 0.4972; 0.2434 0.2434 0.5000; 0.6220 0.3687 0.5028; 0.4878 0.9982 0.4896; 0.8716 0.1191 0.5028; 0.2735 0.7643 0.0000; 0.6337 0.9182 0.0000; 0.4711 0.4711 0.0000; 0.9182 0.6337 0.0000; 0.7643 0.2735 0.0000; 0.7434 0.7434 0.5000", "O": "0.0957 0.0957 0.5000; 0.2230 0.2722 0.7002; 0.4732 0.0181 0.7027; 0.0181 0.4732 0.2973; 0.1174 0.5897 0.0000; 0.2722 0.2230 0.2998; 0.1506 0.1506 0.0000; 0.3370 0.3370 0.0000; 0.5897 0.1174 0.0000; 0.0289 0.9677 0.8062; 0.2908 0.7230 0.8062; 0.1508 0.6487 0.5021; 0.3409 0.8499 0.4910; 0.5292 0.4846 0.8062; 0.2226 0.7739 0.1938; 0.3997 0.3997 0.5000; 0.5957 0.5957 0.5000; 0.7739 0.2226 0.8062; 0.4846 0.5292 0.1938; 0.6487 0.1508 0.4979; 0.8499 0.3409 0.5090; 0.7230 0.2908 0.1938; 0.9677 0.0289 0.1938; 0.7207 0.7706 0.7027; 0.9724 0.5228 0.7002; 0.5228 0.9724 0.2998; 0.4063 0.9103 0.0000; 0.7706 0.7207 0.2973; 0.8441 0.8441 0.0000; 0.9103 0.4063 0.0000; 0.8997 0.8997 0.5000"}}, "notes_on_the_results": {"doubts": ["The functionals differ more than twofold on the polarisation of its ions' shifts, so their static permittivities are for different states.", "The dopants have one of several orientations to the film, the same at every strain. In the stress-free cell, PBEsol's permittivity is 160 normal to this plane, and 71.0 to 160 over the planes that are equivalent without dopants or distortions.", "In r²SCAN+rVV10 and PBEsol a field of 1 MV/cm seems to switch the cell to another polarisation or form, which may even lie slightly lower, so the permittivity between the fields includes that jump, and may not be reversible.", "In r²SCAN+rVV10, PBEsol and the LDA the cell is polar, so its permittivity may be a frozen ferroelectric's, and far from that at room temperature."]}, "run_times": ["a search with the learned potential PET-MAD, 2 runs (47 atoms): 128 to 302 s each on 16 vCPUs (AMD EPYC, Intel Xeon).", "a search with the learned potential PET-MAD (47 atoms): 489 s on 32 vCPUs (AMD EPYC).", "PBEsol relaxation in VASP, 7 runs (47 atoms): 304 to 1,021 s each on 32 vCPUs (AMD EPYC, Intel Xeon).", "PBEsol forces on displaced atoms in VASP, 20 runs (47 atoms): 895 to 2,629 s each on 32 vCPUs (AMD EPYC, Intel Xeon).", "r²SCAN+rVV10 relaxation in VASP, 4 runs (47 atoms): 1,294 to 1,825 s each on 32 vCPUs (AMD EPYC).", "PBEsol permittivity and Born charges by perturbation theory in VASP, 3 runs (47 atoms): 2,696 to 4,740 s each on 32 vCPUs (AMD EPYC, Intel Xeon).", "r²SCAN+rVV10 forces on displaced atoms in VASP, 12 runs (47 atoms): 716 to 1,734 s each on 32 vCPUs (AMD EPYC, Intel Xeon).", "r²SCAN+rVV10 relaxation under constant forces in VASP, 4 runs (47 atoms): 863 to 2,990 s each on 32 vCPUs (AMD EPYC).", "r²SCAN+rVV10 levels on a fine mesh in VASP (47 atoms): 1,517 s on 32 vCPUs (AMD EPYC).", "PBEsol relaxation under constant forces in VASP, 2 runs (47 atoms): 775 to 1,184 s each on 32 vCPUs (AMD EPYC, Intel Xeon).", "PBEsol levels on a fine mesh in VASP, 3 runs (47 atoms): 384 to 550 s each on 32 vCPUs (AMD EPYC, Intel Xeon).", "LDA relaxation in VASP, 2 runs (47 atoms): 685 to 993 s each on 32 vCPUs (AMD EPYC, Intel Xeon).", "LDA forces on displaced atoms in VASP, 6 runs (47 atoms): 435 to 1,606 s each on 32 vCPUs (AMD EPYC, Intel Xeon).", "LDA permittivity and Born charges by perturbation theory in VASP (47 atoms): 2,308 s on 32 vCPUs (AMD EPYC).", "LDA relaxation under constant forces in VASP, 2 runs (47 atoms): 793 to 808 s each on 32 vCPUs (AMD EPYC).", "LDA levels on a fine mesh in VASP (47 atoms): 907 s on 32 vCPUs (AMD EPYC).", "HSE06 single point in VASP, 2 runs (47 atoms): 1,633 to 1,698 s each on 32 vCPUs (AMD EPYC, Intel Xeon).", "dielectric-dependent hybrid single point in VASP (47 atoms): 1,561 s on 32 vCPUs (Intel Xeon)."]}